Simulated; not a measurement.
{"formula": "K2NpSnCl8", "space_group": "P2/m", "property": "Mössbauer parameters", "of": {"nucleus": "119Sn"}, "method": {"name": "r²SCAN", "program": "dft", "known_error": "In our tests its isomer shifts missed 27 measured ones by 0.12 mm/s on average, and its splittings were typically a quarter off, and too large for tin(II)."}, "notes": ["The parameters are for atoms at rest. Velocities are for the γ ray of 23.87 keV. They are calculated without the U, on the structure and in the magnetic order that r²SCAN+U gave. The splitting has the sign of eQVzz, for the excited level's tabulated quadrupole moment Q of −132 mb (Stone, IAEA, INDC(NDS)-0833, 2021).", "The hyperfine field rests on the calculated magnetic order, leaves out its orbital and dipolar parts, and isn't given as a value. At Sb in Pd₂MnSb it was 15% too large (Phys. Rev. C 13, OSTI 7362589).", "The isomer shift is against CaSnO₃ or SnO₂, from the density at the nucleus by a straight line that is fitted to the measured shifts of 27 sites. How well it ranks similar crystals hasn't been tested.", "Spin–orbit coupling is left out, which can move the gradients at and beside Np and Sn. In our tests it moved some heavy elements' by next to nothing, and Bi's in Bi₂Se₃ by over half.", "The gradients are those of the magnetic state, whose order, uneven filling of the orbitals or slight distortion can give a site a gradient or an asymmetry that the structure's symmetry forbids.", "The remaining notes are on the crystal's structure and ground state.", "The ground state's moments on neptunium are the spins alone, without the orbital moments that spin–orbit coupling brings. The real moments on neptunium, and their order, may be quite different, or they may vanish.", "r²SCAN+U can choose the wrong magnetic order, or give one to a crystal that really has none."], "caution": "The crystal's structure or ground state is in some doubt; see the notes after the results.", "values": {"sites": {"Sn": {"isomer_shift_mm_per_s": 4.27, "quadrupole_splitting_mm_per_s": 1.57, "Vzz_1e21_V_per_m2": -18.8, "asymmetry": 0.21, "Vzz_axis": "towards a neighbouring Cl", "contact_hyperfine_field_T": null}}}, "structure": {"cell": {"a": 6.614, "b": 8.742, "c": 7.006, "beta": 92.16}, "sites": [["K", "2i", 0, 0.2537, 0], ["Np", "1g", 0.5, 0, 0.5], ["Sn", "1h", 0.5, 0.5, 0.5], ["Cl", "2m", 0.2772, 0, 0.1862], ["Cl", "2n", 0.2572, 0.5, 0.1839], ["Cl", "4o", 0.2797, 0.2242, 0.6346]], "relaxed_in": "r²SCAN+U (U = 1 eV on Np)", "starting_structure": "a calculated one from the Alexandria database"}, "ground_state": {"method": "r²SCAN+U", "program": "dft", "energy_above_hull_meV_per_atom": 105, "magnetic_order": "ferromagnetic", "kind_of_order_is_decided_in_this_method": false}, "notes_on_the_results": {"notes": ["At Sn the calculation gives a contact hyperfine field of −12.6 T, counted as positive along the crystal's net spin moment.", "By Löwdin's projections, Sn's valence shell holds 1.95 s and 1.22 p electrons, of which the p orbital along the axis of Vzz holds 0.50 electrons, and the two across it 0.36 each on average. These counts move charge from anions to cations, so they compare only between sites with like neighbours, and to about 0.03 electron. In our tests an imbalance of under 0.2 electron followed the gradient poorly. In a few test crystals an s electron was worth about +3.6 mm/s of shift, and a p electron −0.4.", "The remaining notes are on the crystal's structure and ground state.", "The magnetic order is undecided, since the lowest states are too close to rank with confidence.", "The electrons with a U may settle in several states, and this is the lowest that a search found in this cell."]}, "run_times": {"this_property": ["r²SCAN single point (12 atoms, 24 k-points, spin-polarised): 56 s on 4 vCPUs (Intel Xeon).", "r²SCAN single point, 2 runs (12 atoms, 96 k-points, spin-polarised): 44 to 52 s each on 16 vCPUs (Intel Xeon).", "r²SCAN single point with electric field gradients (12 atoms, 96 k-points, spin-polarised): 32 s on 16 vCPUs (Intel Xeon).", "Together these used 38 vCPU-minutes."]}}